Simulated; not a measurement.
{"formula": "Sc2CrZrS6", "space_group": "R3", "property": "band gap", "method": {"name": "HSE06, without phonons or spin–orbit coupling", "program": "dft", "known_error": "In our tests on 44 magnetic insulators of 3d metals, HSE06 missed the measured gap, mostly an edge of absorption, by 0.7 eV on average, and was usually too wide."}, "notes": ["The least direct gap is taken within one spin.", "HSE06's band edges were sought on its k-mesh, at points where the ground state's bands lie at or near their edges, and where its own levels pointed to a narrower gap. So a place that symmetry doesn't fix is usually taken from those bands, and is only rough.", "HSE06 can open a false gap in a magnetic chalcogenide, pnictide or intermetallic compound of V, Cr, Fe, Co or Ni that is really a metal, or make a real gap far too wide: in one of our tests three times the measured one.", "Coordinates of k are in the reciprocal axes of the conventional cell.", "The remaining notes are on the crystal's structure and ground state.", "Without a U, r²SCAN can turn an insulating sulfide or selenide with moments into a metal, as r²SCAN did GaV₄S₈ in our tests, though most such metals had no gap in HSE06 either.", "r²SCAN can give a metal moments that are too large, or that the real one lacks, and can choose the wrong order."], "caution": "Some of these results are doubtful; see the notes after them.", "values": {"band_gap_eV": 0.49, "gap_type": "indirect", "valence_top_at": "zone-boundary point k = (0.5, 0, 0.5)", "conduction_bottom_at": "zone-boundary point k = (0, 0.5, 1)", "least_direct_gap_eV": 0.64, "least_direct_gap_at": "near k = (0.52, −0.19, 0.03)"}, "structure": {"cell": {"a": 6.364, "c": 17.548}, "sites": [["Sc", "3a", 0, 0, 0], ["Sc", "3a", 0, 0, 0.5002], ["Cr", "3a", 0, 0, 0.1893], ["Zr", "3a", 0, 0, 0.6899], ["S", "9b", 0.0232, 0.3466, 0.262], ["S", "9b", 0.0304, 0.6748, 0.7651]], "relaxed_in": "r²SCAN", "starting_structure": "a calculated one from the Alexandria database"}, "ground_state": {"method": "r²SCAN", "program": "dft", "energy_above_hull_meV_per_atom": 67, "band_gap_eV": 0.0, "magnetic_order": "ferromagnetic"}, "notes_on_the_results": {"notes": ["Both edges belong to the majority spin.", "HSE06's state is the lower of two that were found with the d or f orbitals filled differently, by 17 meV per atom.", "The remaining notes are on the crystal's structure and ground state.", "The Cr ions lie on a symmetry axis and, by a rough count from the net moment, may have their d level partly filled. Uniform strains that split it led to no clearly lower state, but no run started from a Jahn–Teller distortion that alternates from ion to ion. So r²SCAN could have missed a gap that needs such a distortion, or an order of the orbitals or charges."]}, "run_times": {"this_property": ["HSE06 single point with band energies (10 atoms, 98 k-points, bands at 7 k-points, spin-polarised): 6.4 min on 16 vCPUs (AMD EPYC).", "PBEsol+U single point (10 atoms, 16 k-points, spin-polarised): 6 s on 4 vCPUs (AMD EPYC).", "PBEsol+U search for the lowest filling of the orbitals (10 atoms, 16 k-points, spin-polarised, light settings): 1.9 min on 4 vCPUs (AMD EPYC).", "PBEsol+U single point, 5 runs (10 atoms, 16 k-points, spin-polarised): 9 to 45 s each on 4 vCPUs (AMD EPYC), summing to 1.9 min.", "HSE06 single point with band energies, 3 runs (10 atoms, 98 k-points, spin-polarised): from 2.5 min (bands at 7 k-points) to 2.9 min (bands at 19 k-points) on 16 vCPUs (AMD EPYC), summing to 8.3 min.", "Together these used 4.2 vCPU-hours."]}}